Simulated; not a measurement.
{"formula": "CuAlTeS", "space_group": "Cc", "property": "Seebeck coefficient against doping and temperature", "of": {"carriers": "holes"}, "method": {"name": "Boltzmann equation at a constant relaxation time, on HSE06's bands with spin–orbit coupling, as our own script fitted them to its levels and r²SCAN's", "program": "The DFT code and BoltzTraP2 26.3.1", "known_error": "In our only tests with gaps over 1 eV in r²SCAN, on three oxides and TiCoSb, whose gaps reach 2.2 eV, it fell short of all 14 measured coefficients, typically by a third."}, "notes": ["BoltzTraP2 interpolated the bands from 463 k-points that symmetry leaves distinct, and misses further points near the edges by about 1 meV.", "Each mass is that of one parabolic band with as many holes and the same conductivity or Seebeck coefficient.", "The values without an axis are for grains of all orientations side by side. In so low a symmetry the axes are the conductivity's principal ones, which are found anew at each doping and temperature.", "While one sign of carrier conducts, the coefficient depends on how the relaxation time changes with energy, and not on its length. The second set of values has scattering in proportion to the density of states, which in doped crystals missed measurements by more, nearly always falling short, and sometimes had the wrong sign.", "Doping only moves the Fermi level in the static crystal's bands, which is crude at 10²¹ per cm³. Phonon drag and polarons are left out, and whether the crystal can be so doped or so heated isn't calculated.", "The remaining notes are on the crystal's structure and ground state.", "r²SCAN puts Cu's and Ag's filled d levels too high, so such a compound's gap is typically 0.6 to 1.1 eV too narrow, and can close."], "structure": {"cell": {"a": 8.003, "b": 8.001, "c": 6.83, "beta": 124.73}, "sites": [["Cu", "4a", 0, 0.1511, 0], ["Al", "4a", 0.0449, 0.3941, 0.4986], ["Te", "4a", 0.148, 0.121, 0.7497], ["S", "4a", 0.15, 0.3788, 0.249]], "relaxed_in": "r²SCAN", "starting_structure": "a calculated one from the Open Quantum Materials Database"}, "values": {"net_doping_per_cm3": [1e+18, 1e+19, 1e+20, 1e+21], "seebeck_coefficient_microvolt_per_K": {"300 K": [431, 242, 107, 81], "600 K": [592, 398, 232, 131], "900 K": [703, 506, 319, 168]}, "seebeck_coefficient_with_scattering_by_density_of_states_microvolt_per_K": {"300 K": [351, 164, 28, -2], "600 K": [468, 272, 97, 7], "900 K": [555, 358, 170, 39]}, "seebeck_coefficient_by_axis_microvolt_per_K": {"best conducting": {"300 K": [424, 234, 91, 93], "600 K": [561, 366, 196, 146], "900 K": [668, 471, 287, 182]}, "second": {"300 K": [439, 251, 118, 77], "600 K": [598, 403, 232, 120], "900 K": [760, 562, 367, 151]}, "third": {"300 K": [446, 261, 149, 67], "600 K": [672, 477, 308, 122], "900 K": [704, 507, 319, 169]}}, "conductivity_over_relaxation_time_1e18_per_ohm_m_s": {"300 K": [0.049, 0.47, 3.6, 22], "600 K": [0.033, 0.32, 2.8, 20], "900 K": [0.024, 0.23, 2.2, 18]}, "conductivity_over_relaxation_time_by_axis_1e18_per_ohm_m_s": {"best conducting": {"300 K": [0.093, 0.88, 6.3, 26], "600 K": [0.054, 0.53, 4.4, 25], "900 K": [0.033, 0.33, 3.0, 22]}, "second": {"300 K": [0.033, 0.32, 2.7, 24], "600 K": [0.024, 0.24, 2.1, 21], "900 K": [0.02, 0.2, 2.0, 18]}, "third": {"300 K": [0.02, 0.19, 1.7, 16], "600 K": [0.02, 0.2, 2.0, 15], "900 K": [0.017, 0.17, 1.6, 13]}}, "fermi_level_below_the_valence_band_top_eV": {"300 K": [-0.06, 0.0, 0.1, 0.25], "600 K": [-0.21, -0.09, 0.05, 0.22], "900 K": [-0.4, -0.22, -0.04, 0.18]}, "conductivity_mass_in_electron_masses": {"300 K": [0.58, 0.61, 0.79, 1.3], "600 K": [0.86, 0.87, 0.99, 1.4], "900 K": [1.2, 1.2, 1.3, 1.6]}, "seebeck_mass_in_electron_masses": {"300 K": [0.61, 0.64, 0.84, 2.8], "600 K": [1.1, 1.1, 1.4, 2.5], "900 K": [1.7, 1.7, 1.8, 2.4]}, "highest_power_factor_over_relaxation_time_1e10_W_per_m_K2_s": {"300 K": 15, "600 K": 35, "900 K": 50}, "doping_at_that_power_factor_per_cm3": {"300 K": 1e+21, "600 K": 1e+21, "900 K": 1e+21}, "seebeck_coefficient_at_that_power_factor_microvolt_per_K": {"300 K": 81, "600 K": 131, "900 K": 168}, "with_a_coefficient_of_at_least_100_microvolt_per_K": {"highest_power_factor_over_relaxation_time_1e10_W_per_m_K2_s": {"300 K": 4.3}, "doping_at_that_power_factor_per_cm3": {"300 K": 1e+20}, "seebeck_coefficient_at_that_power_factor_microvolt_per_K": {"300 K": 100}}, "gap_of_these_bands_eV": 2.43}, "ground_state": {"method": "r²SCAN", "program": "dft", "energy_above_hull_meV_per_atom": 45, "magnetic_order": "none"}, "notes_on_the_results": {"notes": ["The bands are r²SCAN's, corrected by a fit to HSE06's own levels at 62 k-points. Near the edges the fit misses a point that is left out of it by about 4 meV, on average.", "The bands have a gap of 2.43 eV, against a gap of 1.80 eV in r²SCAN with spin–orbit coupling.", "Within 0.3 eV of their top, the valence bands have maxima at Γ (one valley), at the zone-boundary point k = (0, 1, 0) (one valley, 0.19 eV lower) and at Γ (one valley, 0.23 eV lower). Here k is in the reciprocal axes of the conventional cell. Valleys with a barrier of under 15 meV between them count as one.", "The highest power factor is sought among the dopings of 10¹⁷ to 10²¹ per cm³ that give the coefficient the carriers' own sign, and leave the Fermi level within 0.5 eV of the gap. At 300, 600 and 900 K it is still rising at one of those limits. At 300 K its coefficient is under 100 μV/K in size, so the carriers' own conduction of heat would leave a poor thermoelectric."]}, "run_times": {"this_property": ["r²SCAN+SOC single point with band energies, 9 runs (8 atoms, 60 k-points): from 8 s (bands at 5 k-points) to 29 s (bands at 105 k-points) on 16 vCPUs (AMD EPYC), summing to 3.0 min.", "Gaussian-process model of a hybrid's correction to the bands, 4 runs: 3 to 5 s each on 4 vCPUs (AMD EPYC), summing to 15 s.", "HSE06+SOC single point with band energies, 3 runs (8 atoms, 3×3×3 k-mesh, light settings): from 90 s to 2.1 min (both of those: bands at 16 k-points) on 16 vCPUs (AMD EPYC), summing to 5.7 min.", "BoltzTraP2, band interpolation and Boltzmann transport (8 atoms, 16 bands, 463 irreducible k-points): 48 s on 4 vCPUs (AMD EPYC).", "BoltzTraP2, band interpolation and search for valleys (8 atoms, 16 bands, 463 irreducible k-points): 35 s on 4 vCPUs (AMD EPYC).", "Together these used 2.4 vCPU-hours."]}}